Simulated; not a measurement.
{"formula": "PbSe", "space_group": "Fm-3m", "property": "the electronic and static permittivities, Born charges and optical vibrations at Γ", "method": {"name": "the dielectric response, starting from the crystal as relaxed in HSE06", "program": "our DFT code", "run_in": "HSE06", "as_run": ["Our DFT code calculated the response to a field and the vibrations at Γ by perturbation theory in HSE06, for the relaxed crystal."], "by_quantity": ["birefringence: HSE06, of the electrons alone, at long wavelengths; in size", "refractive index: HSE06, of the electrons alone, at long wavelengths"], "in_general": "Perturbation theory gives the electronic permittivity and, except in most magnets, the Born charges. Where it can't take the ground state's functional, another stands in. Harmonic vibrations give the ions' part. Against measurements, r²SCAN's electronic permittivity was typically 5% off (HSE06's 2%), at worst 31% high or 66% low, and the top frequency 3%. Across 120 crystals, r²SCAN's static permittivity was typically 4% off below 20, and 21% above. Our DFT code gives the electrons' response and force constants. A repeat uses VASP. Our own scripts take slopes where runs give only forces or Berry phases, impose symmetry and sum rules, find the modes, and apply Gonze and Lee's formulas."}, "notes": ["Our DFT code calculated the response to a field and the vibrations at Γ by perturbation theory in HSE06, for the relaxed crystal."], "caution": "Some of these results are doubtful; see the notes after them.", "values": {"electronic_permittivity": 16.25, "static_permittivity": null, "refractive_index": 4.031, "birefringence": 0, "lowest_optical_vibration_at_Γ_in_cm⁻¹": 29, "highest_vibration_at_Γ_without_the_longitudinal_shift_in_cm⁻¹": 29, "highest_vibration_at_Γ_with_the_longitudinal_shift_in_cm⁻¹": 147}, "structure": {"cell": {"a": 6.168}, "sites": [["Pb", "4a", 0, 0, 0], ["Se", "4b", 0.5, 0.5, 0.5]], "relaxed_in": "HSE06", "starting_structure": "a measured one from the Crystallography Open Database"}, "notes_on_the_results": {"notes": ["Electronic permittivity ε∞, with the ions held: 16.25. Well below the gap and above the vibrations, the mean gives a refractive index of 4.031.", "Born charges in e, as means over directions: Pb +4.80, Se −4.80.", "The static permittivity is too unsure to count as a result. It rests on a polar vibration so soft, at 29 cm⁻¹, that a small error in the forces would change it by more than a fifth. As calculated, the static permittivity would be 432.", "Optical vibrations at Γ, without the longitudinal shift, in cm⁻¹: 29* (×3). Those marked * are infrared-active. With the field that a long polar wave brings, the highest frequency in any direction is 147 cm⁻¹."], "on_the_method": {"caveats": ["The static permittivity is too unsure to count as a result. It rests on a polar vibration so soft, at 29 cm⁻¹, that a small error in the forces would change it by more than a fifth."]}}, "run_times": {"this_calculation": ["Our DFT code, HSE06 DFPT Γ-point phonons with their ground state (2 atoms, 9×9×9 k-mesh): 53 s on 32 vCPUs (AMD EPYC).", "Our DFT code, HSE06 single point (2 atoms, 5×5×5 k-mesh): 24 s on 16 vCPUs (Intel Xeon).", "Our DFT code, HSE06 DFPT permittivity and Born charges with their ground state (2 atoms, 5×5×5 k-mesh, 8×8×8 non-uniform k-mesh for the field's response in a reduced basis, 3×3×3 k-mesh for the exact exchange in that response): 45 s on 16 vCPUs (Intel Xeon).", "Together these used 47 vCPU-minutes."]}}